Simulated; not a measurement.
{"formula": "Sr2YbAsCl3", "space_group": "P4/mmm", "property": "refractive index and optical absorption", "method": {"name": "r²SCAN+rVV10 by independent particles, moved to HSE06's gap, without excitons, local fields, phonons or spin–orbit coupling", "program": "dft", "known_error": "We have no test on compounds of ytterbium, and in our tests on 54 other crystals with direct gaps over 1.2 eV, it missed the refractive index measured below the gap by 3% on average."}, "notes": ["The onsets share the error of HSE06's gap. In our tests on two compounds of divalent ytterbium, HSE06's gap without spin–orbit coupling was 0.3 and 0.85 eV narrower than the measured one.", "HSE06 puts ytterbium's filled 4f levels too high, so a gap that starts from them is too narrow, and far too narrow with the coupling.", "The remaining notes are on the crystal's structure and ground state.", "r²SCAN binds trivalent Yb too weakly, by about 0.6 eV for each Yb atom beyond its usual error, and divalent YbCl₂ by 0.4, in our tests against measurement.", "r²SCAN puts ytterbium's filled 4f states too high, so the real gap may be much wider than r²SCAN's.", "With spin–orbit coupling a gap in r²SCAN+rVV10 is usually too narrow, so it needn't be nearer the real one than the gap without."], "caution": "Some of these results are doubtful; see the notes after them.", "values": {"refractive_index_at_long_wavelengths": 2.08, "electronic_permittivity": 4.33, "refractive_index_at_589_nm": 2.73, "refractive_index_at_589_nm_by_polarisation": {"across c": 2.49, "along c": 3.19}, "birefringence_at_long_wavelengths": 0.17, "birefringence_at_589_nm": 0.701, "abbe_number": null, "onset_of_direct_absorption_at_1_per_μm_eV": 2.06, "onset_above_band_gap_eV": 0.0, "onset_of_direct_absorption_at_10_per_μm_eV": 2.13, "direct_absorption_at_589_nm_per_μm": 8.1, "efficiency_of_an_ideal_solar_cell_0.5_μm_thick_by_direct_absorption_percent": 21.5}, "structure": {"cell": {"a": 5.981, "c": 5.833}, "sites": [["Sr", "2e", 0, 0.5, 0.5], ["Yb", "1a", 0, 0, 0], ["As", "1b", 0, 0, 0.5], ["Cl", "1d", 0.5, 0.5, 0.5], ["Cl", "2f", 0, 0.5, 0]], "relaxed_in": "r²SCAN+rVV10", "starting_structure": "a calculated one from the Open Quantum Materials Database"}, "ground_state": {"method": "r²SCAN+rVV10", "program": "dft", "energy_above_hull_meV_per_atom": 83, "magnetic_order": "none"}, "notes_on_the_results": {"notes": ["The shift to HSE06's gap, of 1.71 eV, is probably set by d or f levels. It would then be false for the other transitions, and this spectrum far from the real one.", "Every transition is moved up by 1.71 eV, which makes the least direct gap 2.06 eV, as in HSE06. That is also its band gap.", "The transition across r²SCAN+rVV10's least direct gap, at Γ, is weak: its Kane energy 2|p|²/m is 0.26 eV, as a mean over polarisations (0.14 across c and 0.51 along c). Several states lie at each end, and the Kane energy is summed over those at one end. The first transition at that point whose mean Kane energy is 1 eV or more lies 1.55 eV higher. But absorption is strong just above that gap, so the transition across the least direct gap doesn't describe the edge.", "Up to 9 eV, the mean ε₂, smoothed by 0.1 eV, has peaks of 3.0 at 2.3 eV, 2.9 at 7.3 eV and 3.9 at 8.6 eV.", "Light of 589 nm lies above the direct gap, so the index there is the real part of a complex one, which we haven't tested and which can change fast with the wavelength. The mean index doesn't rise from 656 nm to 486, where it is 2.36 and 1.93, so it has no Abbe number.", "The mean indices, the absorption, its onsets and the efficiency are from n and k averaged over the three principal polarisations, whose permittivities are the eigenvalues of the complex tensor. The electronic permittivity is the mean of those eigenvalues in the static limit, and so needn't be the mean index squared. At 589 nm the three polarisations have indices of 2.49, 2.49 and 3.19, and coefficients 4πk/λ of 4.6, 4.6 and 15 per μm. Where the polarisations differ much, a real film or powder can be far from their mean, depending on its grains' size and orientation.", "Sunlight (AM1.5G) offers 13.3 mA/cm² above the band gap of 2.06 eV, of which a film 500 nm thick on a mirror, with no reflection at its front, absorbs 13.3. With only the radiative loss of a perfect absorber with that gap, a film's efficiency would be 21.5%. That is as uncertain as the absorption near the edge.", "The shift exceeds the gap that it corrects, so the strength of the absorption near the edge is uncertain. r²SCAN+rVV10 misplaces the f levels of Yb, so the transitions from or to them are unreliable.", "Spin–orbit coupling, which is left out, narrows the least direct gap by 0.38 eV, and may move the onsets by as much. The absorption at 589 nm could then be much stronger. A solar cell's efficiency could be far from this one."]}, "run_times": {"this_property": ["HSE06 single point with band energies (7 atoms, 5×5×5 k-mesh, bands at 5 k-points): 53 s on 16 vCPUs (AMD EPYC).", "r²SCAN+rVV10 single point with independent-particle optics (7 atoms, 150 k-points, 75-point k-mesh for the optics, 93 bands, k·p interpolation between the k-points): 58 s on 4 vCPUs (Intel Xeon).", "r²SCAN+rVV10 single point with independent-particle optics (7 atoms, 150 k-points, 1 k-point for the optics, 25 empty bands): 33 s on 4 vCPUs (Intel Xeon).", "Together these used 20 vCPU-minutes."]}}